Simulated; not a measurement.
{"fragment": "SiH", "formula": "SiH", "face": "hexagonal MoSi₂(10-11)", "about": "Part of a network of reactions for the thermal atomic layer deposition of MoSi2 on itself. The slab was cut from the crystal at rev-vdW-DF2's lattice (a = 4.612, c = 6.600 Å), and is 6.8 Å thick, with its lowest 45% of atoms held and Si outermost. In rev-vdW-DF2 it had the lowest surface energy, by only 0.7%, of 24 endings of 6 low-index faces that aren't polar, each in its smallest cell, at chemical potentials midway between those of the film's equilibria with its two neighbouring solids. In rev-vdW-DF2's tests of this slab with Cl, CO and an adatom, a finer k-mesh than the energies' moved an energy of adsorption by up to 0.02 eV (1.5%), a wider cell (where the site was the same) by 0.02 eV (1.3%), and more held layers by 0.03 eV (2.0%), where the percentages are of those energies' mean size. The solid MoSi2 of a cycle's reactions is the usual form, against which this one's static energy is +0.028 eV an atom in rev-vdW-DF2. The film is taken to be this form of the crystal, though it may grow in another, or be amorphous.", "method": "Plane-wave PAW DFT. rev-vdW-DF2 made the structures and vibrations, from starts that learned potentials proposed, and r²SCAN+rVV10, optB88-vdW and RPBE are single points on those structures. optB88-vdW is close kin to rev-vdW-DF2, so their agreement shows little, and RPBE has no dispersion, so it binds large fragments too weakly. A star marks what is adsorbed. Each fragment is alone in its cell on a clean face, where a film that grows is crowded and rough. Energies are electronic, with no zero-point energy unless they say so. The slab is Mo18Si42, with its lowest 27 atoms held, in a cell of 1.07 nm² by 22.5 Å, with a dipole correction. Its k-mesh is 2×2 shifted for structures and 3×3 for energies, which are extrapolated from a Gaussian smearing of 0.2 eV. Each energy had a search for lower electronic states. rev-vdW-DF2's also tested for a magnet, and the other methods have spin only where it found one. Free molecules and solids were relaxed in rev-vdW-DF2 too, in cells and meshes of their own, and each method has one cutoff for them and the slab. Atoms count as bonded within 1.22 times the sum of their covalent radii plus 0.1 Å, and hollows of different stacking aren't told apart. Wavenumbers are with the slab held still, so by the reduced mass the stretch of a bond to one of its atoms is too low, by up to about half where that atom is much the lighter.", "search": "The learned potential PET-MAD relaxed 32 starts, which were made by docking it at random sites. It then tried 16 changes to the lowest. Another learned potential relaxed 48 more starts. DFT relaxed 3 of the proposed structures.", "known_errors": ["Against 9 binding energies of H, O and small molecules on Ru, Rh and Ir, derived from measurements, the mean absolute error was 0.33 eV (29% of the mean size) in rev-vdW-DF2, 0.49 (43%) in r²SCAN+rVV10, 0.33 (29%) in optB88-vdW and 0.29 (25%) in RPBE. In rev-vdW-DF2, all of them were too strong. RPBE's error is mostly that of NH₃ and two alkanes, which it binds too weakly or not at all. In rev-vdW-DF2, 7 differences between them of over 0.2 eV (0.61 on average) were 25% off, and 100% had the right sign. So rev-vdW-DF2 missed our pass mark (0.2 eV and 25%, with differences under 50% off and 85% right in sign). Trends between faces are barely tested. No measured case had a halogen, a precursor or a large ligand, or was on Mo or a compound.", "A random 75 early fragments were searched again, about three times as hard and from another seed. In rev-vdW-DF2 that found a state over 0.1 eV lower (3% of a mean formation energy) in 6 of them, by at most 0.8 eV. The larger ones among them had had about 50 to 65 starts on PET-MAD, where later ones have 112."], "first_starts_that_became_something_else_on_PET-MAD": {"H* + Si*": 3}, "formation_energy_eV": {"reaction": "SiH4(g) → SiH* + 1.5 H2(g)", "rev-vdW-DF2": -0.89, "r²SCAN+rVV10": -0.91, "optB88-vdW": -0.71, "RPBE": -0.58, "range": "0.33 eV, 43% of their mean size (0.20 eV without RPBE)", "signs": "agree"}, "in_rev-vdW-DF2": {"bonded": "Si to 2 Mo and 3 Si", "bonds_to_the_slab_Å": {"Si1–Si(s)": [2.44, 2.56, 2.88], "Si1–Mo(s)": [2.59, 2.61]}, "own_bonds_Å": {"Si1–H2": 1.5}, "bader_charge_e": -0.02, "bader_charges_e": {"Si1": 0.6, "H2": -0.61}, "work_function_eV": {"clean": 5.07, "with_it": 4.95}, "d_band_centre_of_the_bonded_atoms_when_clean_eV": -0.19, "largest_move_of_a_slab_atom_Å": 0.23, "wavenumbers_cm-1": "184 193 287 495 564 2096", "poses_and_their_eV_above_it_on_the_structures_mesh": [["Si to 2 Mo and 3 Si", 0.0], ["Si to 2 Mo and 2 Si", 0.11], ["Si to 1 Mo and 4 Si", 0.13]], "structure_Å": "Si1 0.00 0.00 0.45; H2 0.48 -0.02 1.87; Mo(s) 1.23 -0.75 -1.70; Mo(s) -0.16 2.03 -1.17; Si(s) 2.28 1.44 -0.57; Si(s) -0.93 -2.05 -0.51; Si(s) -2.44 0.64 0.02"}, "run_times": ["a search for a fragment's poses with the learned potential PET-MAD (62 atoms): 118 s on 16 vCPUs (Intel Xeon).", "relaxations with a learned potential, and not DFT (62 atoms): 7 s on one shared H100.", "rev-vdW-DF2 relaxation of a slab, 4 runs (60 to 62 atoms): 35 to 115 s each on 16 vCPUs (Intel Xeon).", "rev-vdW-DF2 single point on a slab, with a search for lower electronic states, 3 runs (60 to 62 atoms): 17 to 285 s each on 16 vCPUs (AMD EPYC).", "r²SCAN+rVV10 single point on a slab, with a search for lower electronic states, 2 runs (60 to 62 atoms): 61 to 232 s each on 16 vCPUs (AMD EPYC, Intel Xeon).", "optB88-vdW single point on a slab, with a search for lower electronic states, 2 runs (60 to 62 atoms): 22 to 101 s each on 16 vCPUs (AMD EPYC, Intel Xeon).", "RPBE single point on a slab, with a search for lower electronic states, 2 runs (60 to 62 atoms): 21 to 34 s each on 16 vCPUs (AMD EPYC, Intel Xeon).", "rev-vdW-DF2 force constants of an adsorbate by finite differences in the DFT code (62 atoms): 93 s on 16 vCPUs (AMD EPYC)."]}